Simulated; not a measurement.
{"series": "Core levels after a step on β-Si₃N₄(0001) with 6.0 NH₂ and 6.0 NH per nm²: a surface N displaces CO from a precursor of Ru", "what_changes": "the rest of the precursor", "about": "These values are gathered from the members' own records, and the series may have further members that aren't given here. A pair of members is compared in the methods that have both. The methods disagree on it if two put it in opposite orders, each by more than any stated margin, and it's otherwise too close to tell if one is within that margin. Signs are counted likewise. A percentage is null where the mean size is within the margin. Agreement between methods doesn't show that they're right.", "quantities": [{"quantity": "Ru 3d5/2 binding energy from the clean face's vacuum level, in eV", "methods_and_checks": ["Plane-wave PAW DFT in VASP 6.6.1, as the difference of total energies with and without a core hole, corrected on a surface for the hole's periodic images. Each functional takes the same structure, which r²SCAN+rVV10 in our DFT code relaxed, mostly from a learned potential's proposal. Each element's binding energies are tied to one measured line, so the functionals' agreement on their size shows little, and it's their changes between members that test them. The runs have a frozen core, and on our test molecules r²SCAN's 2p shifts of Al, Si, P and S were on average 6 to 7% larger than all-electron PySCF's, by up to 0.6 eV, and some metals' were off by as large a share or more. A small shift whose initial- and final-state parts nearly cancel can be off by a larger one. A member with unlike atoms of an element gives the sort that its note names. Unless the quantity names an element, that atom can be of another element from one member to the next, as the one that binds comes first. Outside metals each face has its own zero, its vacuum level, so a change of binding energy between faces includes that of their potentials, and spectra wouldn't show it as it stands. Members can differ in their site and coverage, and their own records have the known errors."], "members": [{"member": "Ru(chd)(CO)₃", "note": "3d5/2 of Ru in C8H8O2Ru, bonded to 6 C, and to N of the surface; its sort is unchecked against measurements", "r²SCAN": 285.0, "HSE06": 284.89, "PBEsol": 284.81}, {"member": "Ru(dmbd)(CO)₃", "note": "3d5/2 of Ru in C8H10O2Ru, bonded to 6 C, and to N of the surface; its sort is unchecked against measurements", "r²SCAN": 285.0, "HSE06": 284.9, "PBEsol": 284.81}], "agreement": {"margin": 0.1, "all methods": {"on_each_member's_sign": {"agree": 2, "disagree": 0}, "on_each_pair's_order": {"agree": 0, "disagree": 0, "too_close_to_tell": 1}}, "HSE06 against r²SCAN": {"on_each_member's_sign": {"agree": 2, "disagree": 0}, "on_each_pair's_order": {"agree": 0, "disagree": 0, "too_close_to_tell": 1}, "mean_difference": -0.105, "mean_absolute_difference_as_percent_of_the_mean_size": 0.0, "mean_absolute_difference_in_changes_between_members_as_percent_of_their_mean_size": null}, "PBEsol against r²SCAN": {"on_each_member's_sign": {"agree": 2, "disagree": 0}, "on_each_pair's_order": {"agree": 0, "disagree": 0, "too_close_to_tell": 1}, "mean_difference": -0.19, "mean_absolute_difference_as_percent_of_the_mean_size": 0.1, "mean_absolute_difference_in_changes_between_members_as_percent_of_their_mean_size": null}}}, {"quantity": "O 1s binding energy from the clean face's vacuum level, in eV", "methods_and_checks": ["Plane-wave PAW DFT in VASP 6.6.1, as the difference of total energies with and without a core hole, corrected on a surface for the hole's periodic images. Each functional takes the same structure, which r²SCAN+rVV10 in our DFT code relaxed, mostly from a learned potential's proposal. Each element's binding energies are tied to one measured line, so the functionals' agreement on their size shows little, and it's their changes between members that test them. The runs have a frozen core, and on our test molecules r²SCAN's 2p shifts of Al, Si, P and S were on average 6 to 7% larger than all-electron PySCF's, by up to 0.6 eV, and some metals' were off by as large a share or more. A small shift whose initial- and final-state parts nearly cancel can be off by a larger one. A member with unlike atoms of an element gives the sort that its note names. Unless the quantity names an element, that atom can be of another element from one member to the next, as the one that binds comes first. Outside metals each face has its own zero, its vacuum level, so a change of binding energy between faces includes that of their potentials, and spectra wouldn't show it as it stands. Members can differ in their site and coverage, and their own records have the known errors."], "members": [{"member": "Ru(chd)(CO)₃", "note": "1s of O in C8H8O2Ru, bonded to C; its sort is unchecked against measurements", "r²SCAN": 536.75, "HSE06": 536.82, "PBEsol": 536.75}, {"member": "Ru(dmbd)(CO)₃", "note": "1s of O in C8H10O2Ru, bonded to C; its sort is unchecked against measurements", "r²SCAN": 536.57, "HSE06": 536.62, "PBEsol": 536.57}], "agreement": {"margin": 0.1, "all methods": {"on_each_member's_sign": {"agree": 2, "disagree": 0}, "on_each_pair's_order": {"agree": 1, "disagree": 0}}, "HSE06 against r²SCAN": {"on_each_member's_sign": {"agree": 2, "disagree": 0}, "on_each_pair's_order": {"agree": 1, "disagree": 0}, "mean_difference": 0.06, "mean_absolute_difference_as_percent_of_the_mean_size": 0.0, "mean_absolute_difference_in_changes_between_members_as_percent_of_their_mean_size": 11.1}, "PBEsol against r²SCAN": {"on_each_member's_sign": {"agree": 2, "disagree": 0}, "on_each_pair's_order": {"agree": 1, "disagree": 0}, "mean_difference": 0.0, "mean_absolute_difference_as_percent_of_the_mean_size": 0.0, "mean_absolute_difference_in_changes_between_members_as_percent_of_their_mean_size": 0.0}}}, {"quantity": "C 1s binding energy from the clean face's vacuum level, in eV", "methods_and_checks": ["Plane-wave PAW DFT in VASP 6.6.1, as the difference of total energies with and without a core hole, corrected on a surface for the hole's periodic images. Each functional takes the same structure, which r²SCAN+rVV10 in our DFT code relaxed, mostly from a learned potential's proposal. Each element's binding energies are tied to one measured line, so the functionals' agreement on their size shows little, and it's their changes between members that test them. The runs have a frozen core, and on our test molecules r²SCAN's 2p shifts of Al, Si, P and S were on average 6 to 7% larger than all-electron PySCF's, by up to 0.6 eV, and some metals' were off by as large a share or more. A small shift whose initial- and final-state parts nearly cancel can be off by a larger one. A member with unlike atoms of an element gives the sort that its note names. Unless the quantity names an element, that atom can be of another element from one member to the next, as the one that binds comes first. Outside metals each face has its own zero, its vacuum level, so a change of binding energy between faces includes that of their potentials, and spectra wouldn't show it as it stands. Members can differ in their site and coverage, and their own records have the known errors."], "members": [{"member": "Ru(chd)(CO)₃", "note": "1s of C in C8H8O2Ru, bonded to O and Ru; its sort is unchecked against measurements", "r²SCAN": 290.57, "HSE06": 291.01, "PBEsol": 290.55}, {"member": "Ru(dmbd)(CO)₃", "note": "1s of C in C8H10O2Ru, bonded to O and Ru; its sort is unchecked against measurements", "r²SCAN": 290.45, "HSE06": 290.88, "PBEsol": 290.45}], "agreement": {"margin": 0.1, "all methods": {"on_each_member's_sign": {"agree": 2, "disagree": 0}, "on_each_pair's_order": {"agree": 0, "disagree": 0, "too_close_to_tell": 1}}, "HSE06 against r²SCAN": {"on_each_member's_sign": {"agree": 2, "disagree": 0}, "on_each_pair's_order": {"agree": 1, "disagree": 0}, "mean_difference": 0.435, "mean_absolute_difference_as_percent_of_the_mean_size": 0.1, "mean_absolute_difference_in_changes_between_members_as_percent_of_their_mean_size": 8.3}, "PBEsol against r²SCAN": {"on_each_member's_sign": {"agree": 2, "disagree": 0}, "on_each_pair's_order": {"agree": 0, "disagree": 0, "too_close_to_tell": 1}, "mean_difference": -0.01, "mean_absolute_difference_as_percent_of_the_mean_size": 0.0, "mean_absolute_difference_in_changes_between_members_as_percent_of_their_mean_size": 16.7}}}, {"quantity": "shift from the substrate's own line, of a surface atom that the species has changed, in eV", "methods_and_checks": ["Plane-wave PAW DFT in VASP 6.6.1, as the difference of total energies with and without a core hole, corrected on a surface for the hole's periodic images. Each functional takes the same structure, which r²SCAN+rVV10 in our DFT code relaxed, mostly from a learned potential's proposal. Each element's binding energies are tied to one measured line, so the functionals' agreement on their size shows little, and it's their changes between members that test them. The runs have a frozen core, and on our test molecules r²SCAN's 2p shifts of Al, Si, P and S were on average 6 to 7% larger than all-electron PySCF's, by up to 0.6 eV, and some metals' were off by as large a share or more. A small shift whose initial- and final-state parts nearly cancel can be off by a larger one. A member with unlike atoms of an element gives the sort that its note names. Unless the quantity names an element, that atom can be of another element from one member to the next, as the one that binds comes first. Outside metals each face has its own zero, its vacuum level, so a change of binding energy between faces includes that of their potentials, and spectra wouldn't show it as it stands. Members can differ in their site and coverage, and their own records have the known errors."], "members": [{"member": "Ru(chd)(CO)₃", "note": "1s of surface N bonded to 2 H and Si, and to Ru of the species; its sort is unchecked against measurements", "r²SCAN": 2.09, "HSE06": 2.09, "PBEsol": 1.98}, {"member": "Ru(dmbd)(CO)₃", "note": "1s of surface N bonded to 2 H and Si, and to Ru of the species; its sort is unchecked against measurements", "r²SCAN": 2.13, "HSE06": 2.12, "PBEsol": 2.02}], "agreement": {"margin": 0.1, "all methods": {"on_each_member's_sign": {"agree": 2, "disagree": 0}, "on_each_pair's_order": {"agree": 0, "disagree": 0, "too_close_to_tell": 1}}, "HSE06 against r²SCAN": {"on_each_member's_sign": {"agree": 2, "disagree": 0}, "on_each_pair's_order": {"agree": 0, "disagree": 0, "too_close_to_tell": 1}, "mean_difference": -0.005, "mean_absolute_difference_as_percent_of_the_mean_size": 0.2, "mean_absolute_difference_in_changes_between_members_as_percent_of_their_mean_size": null}, "PBEsol against r²SCAN": {"on_each_member's_sign": {"agree": 2, "disagree": 0}, "on_each_pair's_order": {"agree": 0, "disagree": 0, "too_close_to_tell": 1}, "mean_difference": -0.11, "mean_absolute_difference_as_percent_of_the_mean_size": 5.2, "mean_absolute_difference_in_changes_between_members_as_percent_of_their_mean_size": null}}}]}